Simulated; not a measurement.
{"formula": "Hf2ZrIr", "space_group": "Cmcm", "property": "plasma frequency and Fermi velocity", "method": {"name": "r²SCAN", "program": "The DFT code and BoltzTraP2 26.3.1", "known_error": "In our tests on 28 metals, its plasma frequencies missed the measured ones by 13% in the median and were mostly too high, most of all in the magnets Fe and FeSn, at 1.7 and 2.6 times the measured."}, "notes": ["BoltzTraP2 interpolated the bands from 1540 irreducible k-points. The sums over the Fermi surface are at 300 K, without spin–orbit coupling. The plasma frequency is Drude's, unscreened. All electrons are taken to have one mean free path λ, which isn't calculated. Correlations that make electrons heavier are left out."], "values": {"plasma_frequency_eV": 3.56, "rms_fermi_velocity_1e5_m_per_s": 2.83, "resistivity_times_mean_free_path_1e-16_ohm_m2": 12.1, "lowest_plasma_frequency_eV": 2.42, "highest_plasma_frequency_eV": 4.77, "resistivity_times_mean_free_path_along_best_axis_1e-16_ohm_m2": 7.12, "resistivity_times_mean_free_path_along_worst_axis_1e-16_ohm_m2": 23.0}, "structure": {"cell": {"a": 3.445, "b": 11.319, "c": 8.524}, "sites": [["Hf", "8f", 0, 0.1352, 0.0538], ["Zr", "4c", 0, 0.4397, 0.25], ["Ir", "4c", 0, 0.7339, 0.25]], "relaxed_in": "r²SCAN", "starting_structure": "a calculated one from the Alexandria database"}, "ground_state": {"method": "r²SCAN", "program": "dft", "energy_above_hull_meV_per_atom": 80, "magnetic_order": "none"}, "notes_on_the_results": {"notes": ["The plasma frequency is 4.77 eV along a, 3.06 along c and 2.42 along b, with a root mean square of 3.56. On their own k-mesh, these sums have 1.26 states per eV and atom at the Fermi level.", "The resistivity times λ is 7.12 × 10⁻¹⁶ Ω m² along a, 15.6 along c and 23.0 along b, with a harmonic mean of 12.1."]}, "run_times": {"this_property": ["r²SCAN single point with band energies (8 atoms, 288 k-points, bands at 88 k-points): 43 s on 4 vCPUs (Intel Xeon).", "r²SCAN single point with band energies, 6 runs (8 atoms, 288 k-points): from 8 s (bands at 238 k-points) to 29 s (bands at 1,540 k-points) on 16 vCPUs, summing to 99 s.", "BoltzTraP2, band interpolation and Boltzmann transport, 4 runs (8 atoms, 9 bands): from 4 s (88 irreducible k-points) to 20 s (1,540 irreducible k-points) on 4 vCPUs (AMD EPYC), summing to 34 s.", "Together these used 32 vCPU-minutes."]}}